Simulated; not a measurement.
{"material": "amorphous SiO₂/largely crystalline HfO₂ with an oxide layer of 50% Nb and 50% Ta", "family": "dipole layers between amorphous silica and largely crystalline hafnia", "design": {"dopant": "Nb", "codopant": "Ta", "share": 50}, "added_cations_1e14_per_cm2": {"Nb": 3.63, "Ta": 3.63}, "method": "Learned potentials made this structure. NEP89 quenched the two films, and PET-MAD relaxed them, and then, with every mass set to 25 u, melted the middle of the stack at 5000 K, held it at 3200 K for 4.5 ps, cooled it to 1400 K in 9 ps and then to 100 K, and relaxed it. r²SCAN at 500 eV (PAW, Γ point, dipole correction) then relaxed it for up to 12 steps, towards 0.12 eV/Å. Atoms tagged 0 stayed where the potentials put them, and those tagged 2 moved as one body. The undoped stacks' and crystalline oxides' values were calculated beforehand in the DFT code, with the same PAW files. A threshold shift is the vacuum step of a blank, which is the same stack with a layer of HfO₂, less this stack's.", "check_against_measurements": "This method missed its check: for six elements, differences between mean shifts were 0.32 V off, where 0.25 was allowed and predicting no change gives 0.44. That supports a large change's direction, and not its size. The other quantities are unchecked. No measured shift was compared for Nb.", "limits": "There is no silicon channel, gate metal or fixed charge, and the layer was put at the interface by hand. The potentials have no explicit long-range electrostatics. PET-MAD's energies favour large dipoles more than r²SCAN's do, so it probably exaggerates differences between layers. The slab's free faces can set its gap. The melt's height is fixed by an assumed volume for each oxide, which the added thickness mostly repeats.", "note": "This is one small glass. Its step scatters from glass to glass by 0.6 to 1.2 V, depending on the layer, so only the mean of many is a prediction. A state's shares are as the DFT code divides it among the atoms, and another division would give other shares.", "zero_of_the_shifts": "The blank only adds HfO₂ to HfO₂, which should shift nothing, yet its vacuum step lies 0.26 ± 0.05 V from that of the stack with no layer, for an unknown cause. So the zero of these shifts is unsure by about that much, and those from the blank were mostly more negative than the measured ones. This layer's mean shift is negative from the blank and positive from the stack with no layer, so the calculation doesn't show which way it moves a threshold.", "threshold_shift_of_all_cells_V": {"mean": -0.201, "standard_error": 0.067, "cells": 128, "mean_from_the_stack_with_no_layer": 0.063}, "r2SCAN": {"vacuum_step_hafnia_less_silica_eV": -0.36, "slab_gap_eV": 2.475, "highest_filled_state_shares": {"Si": 0.0, "O": 0.96, "Hf": 0.04, "Ta": 0.0, "Nb": 0.0}, "lowest_empty_state_shares": {"Si": 0.01, "O": 0.29, "Hf": 0.01, "Ta": 0.01, "Nb": 0.69}, "threshold_shift_V": -1.166, "largest_force_left_eV_per_angstrom": 0.094, "dopants": {"Nb": {"effective_coordination_number": 4.84, "oxygen_bond_angstrom": 1.937, "share_of_its_oxygens_on_Si": 0.33, "share_of_its_oxygens_on_Hf": 0.5}, "Ta": {"effective_coordination_number": 5.09, "oxygen_bond_angstrom": 1.944, "share_of_its_oxygens_on_Si": 0.29, "share_of_its_oxygens_on_Hf": 0.48}}, "Si_O_Si_bridges": 42, "oxygens_on_one_Si": 12, "O_O_bonds": 0}, "structure_from_the_learned_potentials": {"cell_angstrom": [10.5, 10.5, 30.0], "elements": "Si Si O O Si O Si O Si Si O O O O O O Si O O Si O O Si O O O O O Si O O O O Si O O Si Si O O Si O Si Si O O Si Si O O O O O O Si O O O O O O O Si O O Si O Si Si O O Si O O O Hf Hf O Hf Hf O Hf Hf O O O O O O Hf O O O O O O O O O Hf Hf O O O Hf Hf O O O Hf O O O O Hf O Hf O O Hf Hf O Hf Hf Hf Hf O O O O O Hf O Hf O O O O O Hf O O O Hf O O O O Ta Nb O O O O Nb Ta O O O O O Nb O Ta O O Ta O O O O Nb", "tags": "1010111100011110001000011011000000011001111000111010100111000110000100011122122211121221221112212221211211121222212111221211212111222211212111221111111111111111111111111111", "positions_angstrom": [[9.906, 5.001, 10.766], [3.743, 7.962, 6.233], [6.951, 1.024, 16.578], [6.683, 7.696, 8.128], [1.35, 4.04, 12.671], [1.346, 7.956, 9.497], [8.073, 7.816, 14.247], [2.698, 5.61, 9.286], [7.82, 4.75, 7.286], [2.595, 2.684, 7.562], [5.491, 1.182, 6.399], [3.81, 0.001, 12.56], [6.484, 5.051, 13.011], [5.509, 8.542, 12.824], [5.625, 9.992, 10.608], [7.615, 5.301, 8.804], [2.109, 6.927, 8.542], [10.08, 1.79, 8.398], [6.457, 6.544, 10.652], [6.416, 6.373, 9.012], [4.412, 10.348, 8.361], [3.906, 3.559, 7.881], [4.159, 0.345, 6.825], [9.91, 0.08, 12.821], [8.033, 7.149, 12.766], [9.396, 4.462, 7.122], [4.548, 3.172, 12.872], [4.251, 1.641, 10.55], [6.806, 7.455, 6.516], [1.114, 6.364, 7.41], [6.284, 1.548, 8.896], [2.072, 2.208, 8.998], [2.573, 7.153, 5.38], [4.028, 4.717, 9.002], [5.128, 5.672, 8.349], [10.422, 3.638, 10.043], [10.222, 7.916, 9.564], [6.64, 1.864, 7.33], [7.368, 5.939, 6.26], [2.33, 3.223, 11.664], [2.49, 9.834, 13.191], [0.498, 5.184, 11.945], [0.176, 10.134, 11.476], [9.496, 8.738, 6.588], [3.752, 9.564, 5.933], [1.523, 3.654, 6.889], [5.311, 10.027, 12.191], [0.545, 2.197, 9.596], [4.494, 4.176, 10.444], [0.493, 5.216, 5.193], [9.866, 6.391, 9.945], [6.892, 3.44, 7.053], [0.374, 2.909, 13.346], [9.544, 8.254, 8.149], [1.056, 6.641, 5.818], [8.433, 4.866, 11.413], [9.805, 9.07, 10.62], [0.49, 1.025, 10.699], [3.296, 7.754, 7.797], [2.926, 1.389, 6.672], [8.011, 1.134, 6.933], [1.539, 9.396, 11.958], [3.918, 2.985, 11.379], [10.473, 7.84, 5.636], [5.292, 7.533, 5.9], [9.605, 1.288, 6.904], [10.063, 10.273, 6.523], [5.128, 0.648, 9.593], [0.107, 3.94, 6.185], [7.954, 8.522, 6.046], [10.096, 2.412, 5.796], [7.325, 5.938, 11.919], [1.932, 2.706, 18.301], [6.573, 8.838, 17.47], [1.927, 3.987, 22.99], [8.647, 0.486, 24.372], [5.811, 4.028, 20.259], [4.645, 7.492, 22.797], [3.4, 0.488, 24.382], [6.061, 2.238, 23.272], [0.941, 8.046, 18.229], [7.863, 10.279, 18.257], [9.802, 0.666, 20.649], [9.898, 3.99, 22.786], [9.328, 9.368, 17.08], [9.897, 0.489, 22.79], [4.696, 2.242, 24.748], [5.706, 9.132, 21.08], [4.646, 0.492, 22.794], [0.814, 5.738, 23.272], [8.449, 9.863, 20.042], [0.566, 0.657, 18.875], [5.886, 2.254, 21.131], [9.895, 7.49, 22.787], [1.926, 7.49, 22.992], [7.642, 4.717, 19.934], [9.944, 2.241, 24.746], [7.504, 9.239, 24.796], [7.504, 5.734, 24.801], [4.891, 10.271, 17.131], [6.061, 9.238, 23.274], [8.786, 3.382, 16.813], [3.778, 3.848, 19.766], [2.254, 2.239, 24.807], [6.458, 6.886, 17.148], [2.928, 7.3, 17.811], [2.962, 7.762, 19.853], [2.255, 9.239, 24.806], [0.718, 9.581, 21.067], [3.399, 7.489, 24.384], [7.176, 0.488, 22.98], [4.646, 3.996, 22.796], [1.926, 0.489, 22.994], [5.166, 6.733, 18.726], [0.813, 2.238, 23.275], [4.149, 1.545, 16.952], [1.737, 3.727, 20.181], [5.626, 5.776, 21.211], [9.945, 9.235, 24.746], [8.65, 7.485, 24.373], [5.051, 0.487, 20.657], [7.503, 2.236, 24.795], [1.801, 9.664, 19.438], [4.764, 7.444, 20.623], [0.812, 9.238, 23.275], [9.28, 4.094, 20.765], [7.176, 3.988, 22.982], [0.71, 5.209, 21.016], [3.764, 3.976, 15.665], [2.874, 5.263, 17.607], [7.173, 7.486, 22.988], [3.399, 3.988, 24.383], [9.945, 5.736, 24.743], [8.649, 3.986, 24.371], [8.718, 2.277, 21.052], [5.359, 9.909, 15.175], [4.696, 5.739, 24.758], [8.532, 6.759, 17.537], [2.253, 5.739, 24.803], [3.764, 3.297, 17.696], [7.925, 9.442, 14.297], [2.996, 8.543, 14.063], [4.698, 9.241, 24.752], [6.059, 5.736, 23.279], [0.75, 3.908, 16.328], [9.455, 7.464, 15.028], [8.604, 1.526, 14.474], [3.253, 0.364, 20.072], [10.002, 7.69, 16.891], [4.713, 7.842, 14.445], [10.381, 3.747, 19.096], [6.283, 2.673, 14.867], [6.732, 7.332, 15.072], [6.279, 0.659, 12.852], [5.283, 4.254, 14.239], [6.984, 0.537, 14.598], [5.863, 3.377, 18.236], [3.23, 9.346, 17.723], [1.701, 0.394, 14.114], [1.399, 6.811, 16.162], [2.048, 4.834, 13.872], [7.04, 3.106, 16.693], [6.36, 4.863, 16.091], [0.005, 2.296, 17.725], [0.201, 1.347, 16.09], [4.421, 6.064, 14.078], [10.48, 1.305, 14.187], [8.876, 1.531, 18.458], [4.466, 7.444, 16.351], [5.911, 0.358, 18.862], [0.916, 2.256, 21.156], [1.99, 5.029, 15.766]]}, "structure_after_r2SCAN": {"cell_angstrom": [10.5, 10.5, 30.0], "elements": "Si Si O O Si O Si O Si Si O O O O O O Si O O Si O O Si O O O O O Si O O O O Si O O Si Si O O Si O Si Si O O Si Si O O O O O O Si O O O O O O O Si O O Si O Si Si O O Si O O O Hf Hf O Hf Hf O Hf Hf O O O O O O Hf O O O O O O O O O Hf Hf O O O Hf Hf O O O Hf O O O O Hf O Hf O O Hf Hf O Hf Hf Hf Hf O O O O O Hf O Hf O O O O O Hf O O O Hf O O O O Ta Nb O O O O Nb Ta O O O O O Nb O Ta O O Ta O O O O Nb", "tags": "1010111100011110001000011011000000011001111000111010100111000110000100011122122211121221221112212221211211121222212111221211212111222211212111221111111111111111111111111111", "positions_angstrom": [[9.934, 4.983, 10.781], [3.743, 7.962, 6.233], [7.011, 0.918, 16.605], [6.683, 7.696, 8.128], [1.365, 3.986, 12.688], [1.347, 7.966, 9.484], [8.13, 7.735, 14.261], [2.698, 5.61, 9.282], [7.82, 4.75, 7.286], [2.595, 2.684, 7.562], [5.491, 1.182, 6.399], [3.838, -0.069, 12.533], [6.5, 5.003, 13.005], [5.523, 8.464, 12.815], [5.65, 9.972, 10.598], [7.615, 5.301, 8.804], [2.109, 6.927, 8.542], [10.08, 1.79, 8.398], [6.475, 6.524, 10.656], [6.416, 6.373, 9.012], [4.412, 10.348, 8.361], [3.906, 3.559, 7.881], [4.159, 0.345, 6.825], [9.935, 0.063, 12.826], [8.075, 7.098, 12.765], [9.396, 4.462, 7.122], [4.586, 3.125, 12.866], [4.256, 1.624, 10.548], [6.806, 7.455, 6.516], [1.114, 6.364, 7.41], [6.284, 1.548, 8.896], [2.072, 2.208, 8.998], [2.573, 7.153, 5.38], [4.028, 4.717, 9.002], [5.128, 5.672, 8.349], [10.433, 3.61, 10.06], [10.224, 7.906, 9.567], [6.64, 1.864, 7.33], [7.368, 5.939, 6.26], [2.343, 3.182, 11.665], [2.524, 9.776, 13.191], [0.525, 5.147, 11.964], [0.199, 10.1, 11.489], [9.496, 8.738, 6.588], [3.752, 9.564, 5.933], [1.523, 3.654, 6.889], [5.345, 9.955, 12.188], [0.551, 2.173, 9.605], [4.49, 4.165, 10.441], [0.493, 5.216, 5.193], [9.903, 6.372, 9.95], [6.892, 3.44, 7.053], [0.376, 2.866, 13.35], [9.544, 8.254, 8.149], [1.056, 6.641, 5.818], [8.456, 4.841, 11.405], [9.808, 9.05, 10.63], [0.52, 0.976, 10.682], [3.296, 7.754, 7.797], [2.926, 1.389, 6.672], [8.011, 1.134, 6.933], [1.549, 9.335, 11.973], [3.934, 2.966, 11.384], [10.473, 7.84, 5.636], [5.292, 7.533, 5.9], [9.605, 1.288, 6.904], [10.063, 10.273, 6.523], [5.138, 0.636, 9.598], [0.107, 3.94, 6.185], [7.954, 8.522, 6.046], [10.096, 2.412, 5.796], [7.338, 5.899, 11.925], [2.026, 2.528, 18.35], [6.676, 8.72, 17.434], [2.012, 3.742, 23.053], [8.731, 0.241, 24.435], [5.883, 3.791, 20.321], [4.73, 7.247, 22.86], [3.485, 0.244, 24.445], [6.146, 1.993, 23.335], [1.017, 7.876, 18.259], [7.937, 10.142, 18.292], [9.891, 0.442, 20.717], [9.982, 3.746, 22.849], [9.404, 9.219, 17.114], [9.981, 0.244, 22.853], [4.781, 1.997, 24.811], [5.786, 8.89, 21.132], [4.73, 0.247, 22.857], [0.898, 5.494, 23.335], [8.528, 9.673, 20.058], [0.668, 0.464, 18.923], [5.954, 2.017, 21.184], [9.979, 7.245, 22.85], [2.011, 7.245, 23.055], [7.721, 4.45, 20.009], [10.029, 1.996, 24.809], [7.589, 8.994, 24.859], [7.588, 5.489, 24.864], [4.955, 10.108, 17.169], [6.145, 8.994, 23.337], [8.85, 3.236, 16.88], [3.856, 3.667, 19.791], [2.338, 1.994, 24.87], [6.54, 6.778, 17.152], [3.007, 7.16, 17.844], [3.048, 7.554, 19.887], [2.339, 8.994, 24.87], [0.806, 9.359, 21.128], [3.483, 7.244, 24.447], [7.26, 0.243, 23.043], [4.731, 3.751, 22.859], [2.01, 0.244, 23.057], [5.291, 6.615, 18.749], [0.898, 1.993, 23.338], [4.242, 1.394, 16.972], [1.82, 3.513, 20.264], [5.693, 5.539, 21.254], [10.03, 8.99, 24.809], [8.734, 7.24, 24.436], [5.138, 0.246, 20.725], [7.587, 1.991, 24.858], [1.882, 9.462, 19.508], [4.844, 7.213, 20.678], [0.897, 8.993, 23.338], [9.36, 3.848, 20.84], [7.261, 3.744, 23.045], [0.802, 4.988, 21.094], [3.856, 3.827, 15.661], [3.009, 5.125, 17.593], [7.257, 7.241, 23.051], [3.483, 3.743, 24.446], [10.029, 5.491, 24.806], [8.734, 3.741, 24.434], [8.791, 2.036, 21.109], [5.426, 9.797, 15.188], [4.78, 5.494, 24.821], [8.593, 6.622, 17.559], [2.337, 5.494, 24.866], [3.832, 3.136, 17.724], [7.994, 9.358, 14.312], [3.045, 8.5, 14.078], [4.782, 8.996, 24.816], [6.143, 5.491, 23.342], [0.864, 3.762, 16.363], [9.504, 7.359, 15.044], [8.642, 1.441, 14.527], [3.338, 0.158, 20.16], [10.07, 7.545, 16.915], [4.757, 7.766, 14.462], [10.472, 3.545, 19.162], [6.328, 2.562, 14.864], [6.78, 7.239, 15.062], [6.32, 0.563, 12.87], [5.344, 4.155, 14.27], [7.019, 0.436, 14.621], [5.934, 3.235, 18.251], [3.305, 9.2, 17.798], [1.74, 0.356, 14.092], [1.47, 6.668, 16.178], [2.109, 4.738, 13.882], [7.107, 2.988, 16.711], [6.446, 4.752, 16.074], [0.103, 2.11, 17.791], [0.257, 1.21, 16.122], [4.459, 5.974, 14.153], [10.515, 1.259, 14.216], [8.985, 1.35, 18.507], [4.545, 7.4, 16.382], [5.971, 0.163, 18.9], [0.985, 2.031, 21.213], [2.081, 4.899, 15.78]]}, "run_times": ["melt and quench of 2 cells with the learned potential PET-MAD, 64 runs (172 atoms): 2,566 to 5,999 s each on 4 vCPUs (AMD EPYC, Intel Xeon).", "r²SCAN relaxation, 128 runs (172 atoms): 135 to 1,030 s each on 16 vCPUs (AMD EPYC, Intel Xeon).", "HSE06 single point, 4 runs (172 atoms): 442 to 1,088 s each on 16 vCPUs (AMD EPYC, Intel Xeon)."]}